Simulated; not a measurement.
{"material": "amorphous Y₀.₉Ti₀.₁O₀.₉₄N₀.₄ on monolayer WSe₂", "family": "amorphous insulators on monolayer channels", "design": {"channel": "WSe2", "host": "Y", "guest": "Ti", "share": 0.1, "nitrogen": 0.3}, "what": "one periodic stack of amorphous Y₀.₉Ti₀.₁O₀.₉₄N₀.₄ and monolayer WSe₂, with two interfaces", "formula": "Ti5W12Y45H8N21O50Se24", "method": "A stack is periodic, with one perfect trigonal prismatic sheet of 12 formula units between the two faces of a film of the insulator. The film was melted and quenched alone by the learned potential PET-MAD, with every mass set to 25 u, and four hydrogens on each face, which extra anions balance (two H₂O in an oxide). Restraints kept it within 21 Å, the anions apart, and each hydrogen on an anion near its face. That potential, with D3's dispersion, laid the sheet on the film and set the stack's height. Then r²SCAN+rVV10 relaxed its atoms for up to about eight steps at Γ, and r²SCAN at one other k-point lined up the sheet and the film's middle by the potentials at their atoms. The insulator's edges are medians over 6 cells of the glass alone, which PET-MAD quenched and r²SCAN relaxed. They are from PBE0 with 1/ε∞ of exact exchange, in one snapshot of PET-MAD's zero-point and 300 K vibrations. The sheet is cut from the 2H crystal, as r²SCAN+rVV10 relaxes that. Its edges are the free sheet's in HSE06, each moved as spin–orbit coupling moves r²SCAN's. The code is our DFT code, but for the crystal, the spin–orbit shifts and the glass's ε∞, which are VASP's.", "check_against_measurements": {"summary": "This method failed its check, against 20 barriers for holes by photoemission on MoS₂ and WS₂ of one or more layers. A change of insulator was 1.31 eV off (root mean square), where 0.5 was allowed and predicting no change gives 1.28. The values were 1.0 eV off, and the worst, one each of TiO₂ and ZnO, 2.5 eV. Three changes of channel on silica were 0.95 eV off, against 0.57. Six conduction edges by internal photoemission were from 0.4 eV too low to 1.4 eV too high. These figures are from before hydrogen was tethered to the anions in the melt. The channel's gap, which the barrier for electrons subtracts, is unchecked, as are the density, the permittivity and the bonds.", "properties": {}}, "caveats": ["The barriers rest on the dipoles of the film's faces, which the potential and the assumed amount of hydrogen set, and the standard errors leave that out. The potential feels no long-range field, and nothing keeps a film unpolarised. So a stack's barriers are for the film's middle, between faces whose own can differ by 2 eV. An insulator that is grown on a sheet may meet it quite differently, and its screening of the sheet's gap isn't included.", "A stack has a gap if r²SCAN gives it over 0.3 eV at its one k-point. The others are averaged in, and the mean is unsound if they are the majority.", "By our own rule, a cell is partly crystallised if its cations' strongest Bragg peak is over half a perfect crystal's. Glassy ones have 0.15 to 0.4 of it, and some lie between.", "The hybrid's gaps of these glasses can miss those of real films by about 2 eV either way. Silica's is 9.9 eV against a measured 8.9 (Afanas'ev and Stesmans, 2000).", "The quick quench leaves defects in some films, such as molecules of water, or silicon with under four anions."], "this_stack": {"electron_barrier_ev": 2.336, "hole_barrier_ev": -0.064, "r2scan_gap_at_one_k_point_ev": 0.639}, "mean_of_all_stacks": {"electron_barrier_ev": 2.295, "hole_barrier_ev": -0.026, "percent_with_a_gap": 100.0}, "partly_crystallised": false, "strongest_bragg_peak_of_the_cations": 0.368, "closest_pair_across_without_hydrogen": {"atoms": "Se–O", "angstrom": 2.7}, "hydrogens_on_no_anion": 0, "oxygens_with_two_or_more_hydrogens": 0, "quench_ps": 14.7, "structure_from_learned_potential": {"lattice_angstrom": [[11.424, 0.0, 0.0], [-5.712, 9.894, 0.0], [0.0, 0.0, 25.443]], "sites_fractional": [["W", 0.1976, 0.6791, 0.0611], ["Se", 0.8581, 0.344, 0.9942], ["Se", 0.8597, 0.3425, 0.1248], ["W", 0.3611, 0.0119, 0.0601], ["Se", 0.0288, 0.6781, 0.9982], ["Se", 0.028, 0.6771, 0.126], ["W", 0.1973, 0.1793, 0.0585], ["Se", 0.862, 0.8442, 0.9947], ["Se", 0.8603, 0.8465, 0.125], ["W", 0.3641, 0.5129, 0.0593], ["Se", 0.0287, 0.179, 0.993], ["Se", 0.0294, 0.1814, 0.1216], ["W", 0.5282, 0.8451, 0.0595], ["Se", 0.1964, 0.5136, 0.995], ["Se", 0.195, 0.509, 0.1248], ["W", 0.5292, 0.3443, 0.0588], ["Se", 0.1944, 0.0098, 0.9941], ["Se", 0.1952, 0.0148, 0.1258], ["W", 0.6941, 0.678, 0.06], ["Se", 0.3636, 0.3462, 0.9939], ["Se", 0.3641, 0.3455, 0.1233], ["W", 0.8599, 0.0115, 0.0588], ["Se", 0.5293, 0.6789, 0.9937], ["Se", 0.5279, 0.6787, 0.1253], ["W", 0.6928, 0.1769, 0.0591], ["Se", 0.3602, 0.8451, 0.9945], ["Se", 0.3633, 0.8464, 0.1259], ["W", 0.8585, 0.5088, 0.0606], ["Se", 0.5262, 0.1763, 0.9934], ["Se", 0.5284, 0.1788, 0.125], ["W", 0.0288, 0.8472, 0.061], ["Se", 0.695, 0.5119, 0.9946], ["Se", 0.6925, 0.5102, 0.1253], ["W", 0.0266, 0.3465, 0.0584], ["Se", 0.6934, 0.0107, 0.9934], ["Se", 0.6952, 0.0121, 0.1248], ["Y", 0.0053, 0.9695, 0.6782], ["Y", 0.7144, 0.8939, 0.7444], ["Y", 0.427, 0.8977, 0.4331], ["O", 0.0303, 0.7594, 0.3134], ["Y", 0.1767, 0.9095, 0.7684], ["Y", 0.648, 0.793, 0.4695], ["O", 0.5586, 0.8437, 0.2831], ["O", 0.7685, 0.4831, 0.5413], ["N", 0.5787, 0.3287, 0.4109], ["N", 0.5535, 0.5223, 0.609], ["O", 0.3697, 0.5086, 0.3339], ["O", 0.1579, 0.7226, 0.804], ["O", 0.8864, 0.9139, 0.3237], ["O", 0.852, 0.7966, 0.6344], ["O", 0.1614, 0.0388, 0.289], ["O", 0.9431, 0.0653, 0.2271], ["Y", 0.3857, 0.9537, 0.6726], ["O", 0.0648, 0.6111, 0.5745], ["O", 0.3016, 0.2679, 0.3715], ["Y", 0.0628, 0.0883, 0.3731], ["Y", 0.9068, 0.3849, 0.5531], ["Y", 0.7817, 0.1322, 0.6422], ["O", 0.7481, 0.9863, 0.5827], ["Y", 0.7162, 0.937, 0.3487], ["Y", 0.0126, 0.598, 0.2615], ["O", 0.1493, 0.0901, 0.7467], ["O", 0.7834, 0.7806, 0.5304], ["O", 0.2485, 0.7513, 0.2614], ["Y", 0.1641, 0.4263, 0.877], ["N", 0.0159, 0.5114, 0.8776], ["O", 0.8917, 0.0748, 0.7007], ["O", 0.6081, 0.032, 0.6967], ["O", 0.3098, 0.7089, 0.6719], ["Y", 0.7393, 0.6171, 0.703], ["Y", 0.7538, 0.478, 0.458], ["O", 0.3256, 0.5979, 0.8418], ["Ti", 0.194, 0.385, 0.3593], ["O", 0.2665, 0.7679, 0.375], ["Y", 0.8494, 0.7764, 0.8257], ["Y", 0.2707, 0.6363, 0.5408], ["O", 0.0767, 0.268, 0.418], ["Ti", 0.7295, 0.5287, 0.2902], ["Y", 0.287, 0.6567, 0.7627], ["Y", 0.6252, 0.3642, 0.6194], ["O", 0.2318, 0.2967, 0.217], ["Y", 0.9266, 0.3195, 0.3173], ["O", 0.2221, 0.5027, 0.4674], ["O", 0.7238, 0.6194, 0.3501], ["O", 0.082, 0.1059, 0.604], ["O", 0.5314, 0.7947, 0.3916], ["N", 0.388, 0.0529, 0.7452], ["Y", 0.6141, 0.2075, 0.7451], ["Y", 0.9392, 0.4959, 0.7929], ["O", 0.9581, 0.6654, 0.4417], ["Y", 0.6043, 0.2285, 0.3419], ["N", 0.8183, 0.4377, 0.3058], ["O", 0.1364, 0.8383, 0.6833], ["O", 0.2408, 0.741, 0.476], ["Y", 0.3222, 0.2505, 0.2814], ["N", 0.7059, 0.2287, 0.5842], ["O", 0.0664, 0.9035, 0.5467], ["Y", 0.0989, 0.7467, 0.8841], ["Y", 0.919, 0.7785, 0.3806], ["O", 0.6379, 0.7247, 0.8072], ["N", 0.2152, 0.3235, 0.6729], ["N", 0.4071, 0.1388, 0.6292], ["Y", 0.0759, 0.6245, 0.6612], ["N", 0.1429, 0.9611, 0.4043], ["Y", 0.9708, 0.898, 0.2522], ["O", 0.8473, 0.6488, 0.2393], ["O", 0.9813, 0.3293, 0.6348], ["Y", 0.3626, 0.6928, 0.3248], ["Y", 0.5589, 0.0458, 0.5443], ["O", 0.8771, 0.6696, 0.8943], ["O", 0.8693, 0.835, 0.7406], ["O", 0.5952, 0.5759, 0.457], ["Y", 0.3683, 0.1675, 0.4354], ["O", 0.6352, 0.0141, 0.4722], ["Y", 0.2678, 0.1044, 0.5633], ["O", 0.998, 0.3699, 0.2368], ["O", 0.8273, 0.596, 0.7794], ["N", 0.4518, 0.1329, 0.267], ["Y", 0.1416, 0.8569, 0.4781], ["O", 0.8313, 0.2942, 0.7555], ["Y", 0.1088, 0.1233, 0.828], ["N", 0.5799, 0.3668, 0.7098], ["Y", 0.0304, 0.2929, 0.7292], ["O", 0.6041, 0.7337, 0.6875], ["N", 0.9879, 0.2253, 0.5238], ["O", 0.8528, 0.5547, 0.6495], ["Ti", 0.0617, 0.2449, 0.2343], ["N", 0.8494, 0.9658, 0.4275], ["N", 0.2974, 0.3205, 0.8627], ["O", 0.8646, 0.9953, 0.8238], ["Ti", 0.1604, 0.3246, 0.4925], ["O", 0.0881, 0.5151, 0.7324], ["Y", 0.8486, 0.1659, 0.4477], ["Y", 0.3521, 0.2262, 0.702], ["O", 0.3734, 0.5277, 0.7451], ["Y", 0.4587, 0.5263, 0.8169], ["N", 0.0911, 0.2524, 0.3096], ["O", 0.4345, 0.0486, 0.3782], ["O", 0.5486, 0.3931, 0.2965], ["O", 0.0672, 0.2936, 0.8123], ["O", 0.8943, 0.39, 0.4605], ["Y", 0.5165, 0.4752, 0.3801], ["Y", 0.3881, 0.5408, 0.6591], ["N", 0.492, 0.7217, 0.5374], ["Y", 0.2418, 0.9241, 0.3321], ["N", 0.2879, 0.2644, 0.5004], ["Y", 0.9312, 0.0006, 0.5393], ["N", 0.3685, 0.0256, 0.5019], ["N", 0.2492, 0.44, 0.5708], ["Ti", 0.1216, 0.2939, 0.6109], ["O", 0.7573, 0.1482, 0.3592], ["Y", 0.0967, 0.5724, 0.4239], ["Y", 0.4586, 0.4924, 0.5308], ["Y", 0.8945, 0.6883, 0.5746], ["N", 0.0792, 0.9121, 0.8454], ["Y", 0.6552, 0.7688, 0.602], ["N", 0.12, 0.496, 0.3459], ["H", 0.4189, 0.0399, 0.2505], ["H", 0.5108, 0.1953, 0.2374], ["H", 0.2927, 0.7803, 0.2276], ["H", 0.5735, 0.8629, 0.2462], ["H", 0.3447, 0.2922, 0.8899], ["H", 0.8245, 0.5779, 0.9061], ["H", 0.9393, 0.4571, 0.9037], ["H", 0.8246, 0.0245, 0.8502]]}, "structure_after_r2scan": {"lattice_angstrom": [[11.424, 0.0, 0.0], [-5.712, 9.894, 0.0], [0.0, 0.0, 25.443]], "sites_fractional": [["W", 0.2084, 0.6683, 0.0601], ["Se", 0.8697, 0.3336, 0.9928], ["Se", 0.871, 0.3338, 0.1242], ["W", 0.3712, 0.0004, 0.0594], ["Se", 0.0408, 0.6689, 0.9965], ["Se", 0.0388, 0.6671, 0.1252], ["W", 0.2086, 0.1693, 0.0579], ["Se", 0.8733, 0.835, 0.9934], ["Se", 0.8717, 0.8361, 0.1249], ["W", 0.3735, 0.4999, 0.0588], ["Se", 0.0396, 0.1686, 0.992], ["Se", 0.0402, 0.1702, 0.121], ["W", 0.5399, 0.835, 0.059], ["Se", 0.2078, 0.5031, 0.9937], ["Se", 0.2061, 0.499, 0.1249], ["W", 0.5405, 0.335, 0.0582], ["Se", 0.2058, 1.0, 0.9928], ["Se", 0.2067, 0.0044, 0.1255], ["W", 0.7071, 0.6675, 0.059], ["Se", 0.3747, 0.3353, 0.9925], ["Se", 0.3752, 0.3343, 0.1239], ["W", 0.8713, 0.001, 0.0583], ["Se", 0.5406, 0.668, 0.9932], ["Se", 0.5395, 0.6671, 0.1245], ["W", 0.7058, 0.1664, 0.0585], ["Se", 0.3721, 0.8345, 0.9935], ["Se", 0.3744, 0.8356, 0.1254], ["W", 0.8699, 0.4993, 0.059], ["Se", 0.5381, 0.1658, 0.9931], ["Se", 0.54, 0.1681, 0.1241], ["W", 0.0397, 0.8374, 0.06], ["Se", 0.7057, 0.5011, 0.9928], ["Se", 0.7047, 0.5, 0.1251], ["W", 0.0383, 0.3366, 0.0578], ["Se", 0.705, 0.0, 0.9924], ["Se", 0.707, 0.0015, 0.1249], ["Y", 0.0017, 0.973, 0.6773], ["Y", 0.7126, 0.8982, 0.7439], ["Y", 0.4229, 0.8965, 0.4344], ["O", 0.0275, 0.7648, 0.3231], ["Y", 0.1681, 0.9109, 0.7673], ["Y", 0.6431, 0.7976, 0.4709], ["O", 0.5642, 0.8464, 0.2825], ["O", 0.7625, 0.4855, 0.5415], ["N", 0.5726, 0.3315, 0.4126], ["N", 0.5487, 0.527, 0.6079], ["O", 0.3614, 0.5099, 0.3343], ["O", 0.1482, 0.7221, 0.8032], ["O", 0.8867, 0.919, 0.3263], ["O", 0.8477, 0.8003, 0.6348], ["O", 0.1637, 0.0398, 0.2896], ["O", 0.9424, 0.0448, 0.222], ["Y", 0.379, 0.9557, 0.672], ["O", 0.0597, 0.6164, 0.5735], ["O", 0.2988, 0.2681, 0.3706], ["Y", 0.0655, 0.0954, 0.3748], ["Y", 0.9009, 0.388, 0.5525], ["Y", 0.7782, 0.1365, 0.6415], ["O", 0.7409, 0.989, 0.5819], ["Y", 0.7157, 0.9397, 0.3505], ["Y", 0.0235, 0.6109, 0.2779], ["O", 0.1455, 0.0942, 0.7471], ["O", 0.7788, 0.7835, 0.5304], ["O", 0.2517, 0.767, 0.2634], ["Y", 0.1598, 0.4318, 0.8739], ["N", 0.0079, 0.5135, 0.8784], ["O", 0.8868, 0.0768, 0.7002], ["O", 0.6023, 0.0363, 0.6943], ["O", 0.3039, 0.7117, 0.6701], ["Y", 0.7359, 0.6201, 0.704], ["Y", 0.7496, 0.4827, 0.458], ["O", 0.3205, 0.6041, 0.8399], ["Ti", 0.1827, 0.388, 0.3558], ["O", 0.2648, 0.7662, 0.3739], ["Y", 0.8451, 0.7808, 0.8263], ["Y", 0.2643, 0.6404, 0.5408], ["O", 0.0743, 0.2768, 0.4156], ["Ti", 0.7313, 0.5321, 0.2943], ["Y", 0.2827, 0.664, 0.7605], ["Y", 0.6201, 0.3683, 0.6196], ["O", 0.234, 0.2904, 0.2138], ["Y", 0.9143, 0.3069, 0.308], ["O", 0.2143, 0.5061, 0.4674], ["O", 0.7268, 0.6195, 0.3555], ["O", 0.0754, 0.1108, 0.6039], ["O", 0.5292, 0.7959, 0.3911], ["N", 0.3819, 0.0499, 0.746], ["Y", 0.6084, 0.2077, 0.7437], ["Y", 0.935, 0.4982, 0.7919], ["O", 0.9558, 0.6708, 0.4455], ["Y", 0.603, 0.233, 0.345], ["N", 0.8148, 0.4348, 0.3093], ["O", 0.1314, 0.8392, 0.6828], ["O", 0.2352, 0.7404, 0.4746], ["Y", 0.3232, 0.254, 0.2822], ["N", 0.7007, 0.2312, 0.584], ["O", 0.0614, 0.9071, 0.5488], ["Y", 0.0951, 0.7515, 0.8822], ["Y", 0.9114, 0.7913, 0.3901], ["O", 0.6345, 0.7284, 0.8069], ["N", 0.2123, 0.329, 0.6728], ["N", 0.3981, 0.1449, 0.6316], ["Y", 0.0698, 0.6255, 0.6602], ["N", 0.1435, 0.967, 0.4083], ["Y", 0.9692, 0.8889, 0.2578], ["O", 0.8544, 0.6524, 0.2444], ["O", 0.9784, 0.3338, 0.6345], ["Y", 0.369, 0.7005, 0.3239], ["Y", 0.5609, 0.0436, 0.5447], ["O", 0.8729, 0.6732, 0.8965], ["O", 0.8679, 0.8388, 0.7413], ["O", 0.5896, 0.5813, 0.4577], ["Y", 0.3646, 0.1695, 0.4377], ["O", 0.6345, 0.0173, 0.4708], ["Y", 0.2639, 0.1074, 0.5644], ["O", 0.9787, 0.3286, 0.2271], ["O", 0.8273, 0.6026, 0.7812], ["N", 0.454, 0.1398, 0.2683], ["Y", 0.1414, 0.8593, 0.482], ["O", 0.8261, 0.2959, 0.7552], ["Y", 0.1056, 0.1265, 0.8278], ["N", 0.5761, 0.3724, 0.7115], ["Y", 0.0254, 0.2958, 0.7286], ["O", 0.6018, 0.737, 0.6882], ["N", 0.9824, 0.2285, 0.5218], ["O", 0.8477, 0.5574, 0.6498], ["Ti", 0.0592, 0.2245, 0.232], ["N", 0.8498, 0.9673, 0.4287], ["N", 0.2932, 0.3286, 0.8643], ["O", 0.8638, 0.0007, 0.8237], ["Ti", 0.1577, 0.3306, 0.4936], ["O", 0.0839, 0.5174, 0.7318], ["Y", 0.8476, 0.1739, 0.4468], ["Y", 0.348, 0.2313, 0.7028], ["O", 0.367, 0.5337, 0.7443], ["Y", 0.4547, 0.5323, 0.8149], ["N", 0.0873, 0.2495, 0.307], ["O", 0.434, 0.0504, 0.3808], ["O", 0.5489, 0.4004, 0.2983], ["O", 0.0614, 0.2956, 0.8118], ["O", 0.8881, 0.3937, 0.4602], ["Y", 0.5109, 0.4774, 0.3815], ["Y", 0.3853, 0.5465, 0.6585], ["N", 0.4873, 0.7306, 0.5381], ["Y", 0.2412, 0.9302, 0.3368], ["N", 0.2843, 0.2677, 0.5], ["Y", 0.927, 0.0044, 0.5385], ["N", 0.3651, 0.025, 0.5041], ["N", 0.2422, 0.4429, 0.5693], ["Ti", 0.1183, 0.2985, 0.6115], ["O", 0.7566, 0.1502, 0.358], ["Y", 0.09, 0.575, 0.4228], ["Y", 0.4543, 0.4967, 0.5304], ["Y", 0.8892, 0.6911, 0.5744], ["N", 0.0764, 0.9172, 0.8461], ["Y", 0.6519, 0.7713, 0.6023], ["N", 0.1056, 0.4964, 0.339], ["H", 0.4166, 0.0473, 0.2509], ["H", 0.5216, 0.2032, 0.2411], ["H", 0.2943, 0.7991, 0.2296], ["H", 0.5836, 0.8703, 0.246], ["H", 0.3479, 0.2998, 0.8873], ["H", 0.83, 0.5763, 0.898], ["H", 0.9284, 0.4537, 0.9026], ["H", 0.8263, 0.0416, 0.846]]}, "definitions": "The barrier for holes is the channel's valence edge less the insulator's, and that for electrons is the insulator's conduction edge less the channel's. By our own rule, the glass's valence edge passes over one filled level for every 20 anions, which in oxides usually puts it 0.2 to 0.7 eV under the highest, and with nitrogen can put it further. Its conduction edge passes over up to as many empty levels that are spread over fewer than ten atoms.", "run_times": ["r²SCAN and HSE06 on the channel in our DFT code, 2 runs (3 to 12 atoms): 24 to 45 s each on 16 vCPUs (AMD EPYC, Intel Xeon).", "melt, quench and vibrations of the glass with PET-MAD, 6 runs (101 atoms): 1,977 to 2,449 s each on 4 vCPUs (AMD EPYC).", "r²SCAN relaxation of the glass in our DFT code, 6 runs (101 atoms): 224 to 475 s each on 16 vCPUs (AMD EPYC, Intel Xeon).", "levels of the glass in our DFT code, once with HSE06 and twice with dielectric-dependent PBE0, 6 runs (101 atoms): 258 to 420 s each on 16 vCPUs (AMD EPYC).", "melt and quench of the film with PET-MAD, 16 runs (129 atoms): 1,129 to 3,115 s each on 4 vCPUs (AMD EPYC, Intel Xeon).", "relaxation of the sheet on the film with PET-MAD and D3, 16 runs (165 atoms): 224 to 1,116 s each on 4 vCPUs (AMD EPYC, Intel Xeon).", "r²SCAN+rVV10 relaxation of the stack in our DFT code, 16 runs (165 atoms): 97 to 572 s each on 16 vCPUs (AMD EPYC, Intel Xeon)."]}